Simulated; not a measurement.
{"formula": "Ba8Bi5Br", "space_group": "I-4", "property": "electric field gradients and quadrupole couplings", "method": {"name": "r²SCAN+rVV10", "program": "dft", "known_error": "In our tests on 74 crystals, 83 quadrupole couplings of various elements lay typically 10% from the measured ones, and within 25% four times in five, though small ones can be far off."}, "notes": ["The gradients are for atoms at rest. Vzz is the tensor's principal value of largest size. A coupling is the size of eQVzz/h, for the isotope's tabulated quadrupole moment Q (Stone, IAEA, INDC(NDS)-0833, 2021, and for Bi arXiv:2503.19488). A site's number counts its element's sites in the structure's order. The gradients are calculated with harder PAW data than usual, which can change the gradients at elements other than Bi by about a tenth.", "Spin–orbit coupling is left out, which can move the gradients at and beside Bi. In our tests it moved some heavy elements' by next to nothing, and Bi's in Bi₂Se₃ by over half.", "The remaining notes are on the crystal's structure and ground state.", "The ground state's two gaps alone don't show whether spin–orbit coupling has inverted the bands.", "Without spin–orbit coupling, the gap in r²SCAN+rVV10 of a compound of Pb, Bi or Po can be far wider than the real one, as it is in PbTe and Bi₂Te₃.", "With spin–orbit coupling a gap in r²SCAN+rVV10 is usually too narrow, unless the bands are inverted, so it needn't be nearer the real one than the gap without."], "caution": "Some of these results are doubtful; see the notes after them.", "structure": {"cell": {"a": 10.544, "c": 10.59}, "sites": [["Ba", "8g", 0.073, 0.1749, 0.3015], ["Ba", "8g", 0.0738, 0.3171, 0.9357], ["Bi", "2a", 0, 0, 0], ["Bi", "8g", 0.1285, 0.2484, 0.6202], ["Br", "2c", 0, 0.5, 0.25]], "relaxed_in": "r²SCAN+rVV10", "starting_structure": "a calculated one from the Alexandria database"}, "values": {"sites": {"Ba1": {"Vzz_1e21_V_per_m2": 9.04, "asymmetry": 0.76, "isotope": "137Ba", "quadrupole_coupling_size_MHz": 51.6, "highest_NQR_line_MHz": 28.2}, "Ba2": {"Vzz_1e21_V_per_m2": 8.47, "asymmetry": 0.35, "isotope": "137Ba", "quadrupole_coupling_size_MHz": 48.4, "highest_NQR_line_MHz": 24.7}, "Bi1": {"Vzz_1e21_V_per_m2": 14.4, "asymmetry": 0.0, "Vzz_axis": "along c", "isotope": "209Bi", "quadrupole_coupling_size_MHz": 147, "highest_NQR_line_MHz": 24.4}, "Bi2": {"Vzz_1e21_V_per_m2": 12.5, "asymmetry": 0.94, "Vzz_axis": "at 89° to its shortest bond (to Ba)", "isotope": "209Bi", "quadrupole_coupling_size_MHz": 128, "highest_NQR_line_MHz": 19.7}, "Br": {"Vzz_1e21_V_per_m2": 0.63, "asymmetry": 0.0, "isotope": "79Br", "quadrupole_coupling_size_MHz": 4.69, "highest_NQR_line_MHz": 2.34}}}, "ground_state": {"method": "r²SCAN+rVV10", "program": "dft", "energy_above_hull_meV_per_atom": 5, "magnetic_order": "none"}, "notes_on_the_results": {"notes": ["By Löwdin's projections, Bi1's p orbital along the axis of Vzz holds 1.29 electrons, and the two across it 1.32 each on average; Bi2's p orbital along the axis of Vzz holds 1.31 electrons, and the two across it 1.32 each on average. These counts move charge from anions to cations, so they compare only between sites with like neighbours, and to about 0.03 electron. In our tests an imbalance of under 0.2 electron followed the gradient poorly.", "Where the asymmetry is near 1, Vzz's sign and axis say little."]}, "run_times": {"this_property": ["r²SCAN+rVV10 single point with electric field gradients (14 atoms, 4×4×4 k-mesh, 800 eV cutoff): 6.0 min on 4 vCPUs (Intel Xeon).", "r²SCAN+rVV10 single point (14 atoms, 4×4×4 k-mesh): 71 s on 4 vCPUs (Intel Xeon).", "Together these used 29 vCPU-minutes."]}}